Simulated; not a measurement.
{"formula": "Mg6GeO8", "space_group": "Fm-3m", "property": "point defect", "of": {"defect": "Mg vacancy"}, "method": {"name": "HSE06 supercell at one k-point, with the atoms held where r²SCAN left them after a search in PBEsol, and corrected for its size", "program": "VASP 6.6.1, with our DFT code for the band gap and the permittivities, and pydefect 0.10.1 for the correction", "known_error": "This sort of defect wasn't checked systematically, but donors' levels deeper than 0.1 eV were 0.3 eV from measured ones on average, and anion vacancies' 0.5 eV; it binds localised holes less deeply than our study in r²SCAN, by up to 2 eV in the widest gaps."}, "notes": ["VASP then ran HSE06 on six of the defect's structures and on the perfect cell, with the atoms held. Those are the states that were stable in r²SCAN or might become so, and the hybrid hasn't tested any other charge. The valence-band top is the perfect cell's highest level, moved by r²SCAN's step from its k-point to the true top, and the gap of 6.2 eV is HSE06's by our DFT code.", "At a charge of 0 or above, the vacancy's holes can bond the anions around it in many ways. So further starting structures brought those anions together, or moved one towards the empty site. The most promising new structures, if any, were also relaxed in r²SCAN, and count where it finds them clearly lower. A still lower one isn't ruled out.", "Each charge's spin was chosen at a k-point that splits degenerate levels, and in PBEsol unless another came close there, so a higher one may be the true one. Only the nearest neighbours are listed, so longer bonds may be left out.", "The remaining notes are on the crystal's structure and ground state.", "The gap in r²SCAN is typically 20 to 30% too narrow, by our tests."], "caution": "Some of these results are doubtful; see the notes after them.", "values": {"host_band_gap_eV": 6.18, "stable_charges": [2, 1, -1, -2], "transition_levels": [{"charges": "+2/+1", "above_valence_band_eV": 0.32, "below_conduction_band_eV": 5.86}, {"charges": "+1/-1", "above_valence_band_eV": 1.36, "below_conduction_band_eV": 4.82}, {"charges": "-1/-2", "above_valence_band_eV": 1.63, "below_conduction_band_eV": 4.55}]}, "structure": {"cell": {"a": 8.386}, "sites": [["Mg", "24d", 0, 0.25, 0.25], ["Ge", "4a", 0, 0, 0], ["O", "8c", 0.25, 0.25, 0.25], ["O", "24e", 0.2274, 0, 0]], "relaxed_in": "r²SCAN", "starting_structure": "a calculated one from the Alexandria database"}, "ground_state": {"method": "r²SCAN", "program": "our DFT code", "energy_above_hull_meV_per_atom": 11, "magnetic_order": "none"}, "notes_on_the_results": {"notes": ["Charges from +4 to −2 were calculated, in a supercell of 90 atoms whose images lie 10.3 Å apart. There, at one mean-value k-point, away from Γ, VASP relaxed 38 defect structures with PBEsol, and then, with r²SCAN, the best at each charge that the defect held. A relaxation stops, often at its first step in the second functional, once it is predicted to gain under 4 meV more in the first or 8 meV in the second, and that gain is counted. One that runs out of steps may have up to 50 meV left. The size correction (after Kumagai and Oba) uses a static permittivity of 8.7.", "A hybrid can put a charge's structures and spins in another order than r²SCAN does, and tends to favour bonds between anions. So any other one that r²SCAN had relaxed was to be repeated too, if by r²SCAN's differences of energy it would come within 0.2 eV of being stable in HSE06, within 0.5 eV at a charge that HSE06 hadn't yet run, or within 0.8 eV where it has more such bonds than r²SCAN's choice. That added one run, at a charge of +2, but that changes none of the stable states.", "As the Fermi level rises through the gap, the defect's charge goes from +2 to +1, then −1, then −2. (+2/+1) lies 0.32 eV above the valence-band top and 5.86 eV below the conduction-band bottom. (+1/−1) lies 1.36 eV above the valence-band top and 4.82 eV below the conduction-band bottom. It takes more than one electron at once (negative U), and there the charge 0 lies 0.57 eV higher. (−1/−2) lies 1.63 eV above the valence-band top and 4.55 eV below the conduction-band bottom.", "Counting from the valence-band top, the study from r²SCAN's energies, in the same gap, has (+2/+1) at 0.68 eV; (+1/−1) unsettled at 0.85 eV; (−1/−2) at 2.50 eV. That study's energy at a charge of −1 isn't plain r²SCAN's, whose self-interaction tends to spread a carrier. The trapped hole's energy is taken from its orbital, as calculated in the same structure without that carrier. Not all of that study's levels are settled.", "At a charge of −2, its 6 nearest O (at first 2.10 Å away) move about 0.15 Å outwards. At a charge of −1, with one unpaired electron and 65% of the atoms' spin on one O, its 6 nearest O (at first 2.10 Å away) move about 0.15 Å outwards. At a charge of +1, with one unpaired electron and 97% of the atoms' spin on two O, one O atom nearby moves 1.0 Å, and then has 1 O at 1.34 Å, while one other O atom moves 1.0 Å. At a charge of +2, with two unpaired electrons and 77% of the atoms' spin on two O, one O atom nearby moves 1.6 Å, and then has 1 O at 1.28 Å.", "At a charge of +2, HSE06 leaves a force of 2.1 eV/Å, net of any in the perfect cell, on an atom, so that state might gain up to some tenths of an eV by relaxing. With self-interaction taken out, the study in r²SCAN traps a hole 2.50 eV from the valence-band top, at a charge of −1. Methods can differ by half an eV or more on such a carrier, even on one structure.", "In the study in r²SCAN, the last hole at a charge of +2 is bound hardly more deeply, if at all, than one that traps itself in the perfect crystal, which gains 0.73 eV with its self-interaction avoided. So it may belong or pass to the host, and that charge may not be stable. HSE06 often makes so wide a gap too narrow, by a few tenths of an eV or, in the widest, by over 2 eV, so levels may lie further from one edge or both than is given, and one just inside the true gap may be missed."]}, "run_times": {"this_property": ["Our DFT code, r²SCAN single point (15 atoms, 4×4×4 k-mesh): 4 s on 4 vCPUs (AMD EPYC).", "Our DFT code, HSE06 single point with band energies (15 atoms, 4×4×4 k-mesh, bands at 1 k-point): 19 s on 16 vCPUs (AMD EPYC).", "Our DFT code, r²SCAN single point with band energies (15 atoms, 5×5×5 k-mesh, bands at 4 k-points): 4 s on 4 vCPUs (AMD EPYC).", "Our DFT code, r²SCAN DFPT Γ-point phonons, permittivity and Born charges with their ground state (15 atoms, 4×4×4 k-mesh, further k-points of its own for the field's response): 16 s on 16 vCPUs (AMD EPYC).", "pydefect, finite-size charge corrections, 47 runs: 2 to 4 s each on 4 vCPUs, summing to 2.0 min.", "Its runs, timed or not, include those on the perfect crystal, and the semilocal search for the defect's structures."]}}